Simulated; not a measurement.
{"formula": "Pd2ScF8", "space_group": "C2/m", "property": "relaxed structure and formation energy", "method": {"name": "r²SCAN", "program": "dft", "known_error": "On oxides and halides in our tests, it missed measured formation enthalpies by 0.07 eV per atom and volumes by 1% on average. Its competing phases and elements may have used one too. Put on one zero, their energies agreed within 0.13 meV per atom in nine of ten, but about one magnetic run in fifty ended in another state."}, "notes": ["A learned potential took the relaxation's first steps, and DFT finished it. No distortion of lower symmetry was looked for, except any that an order of spins or orbitals brings, so the crystal may be unstable against one.", "The hull is built from a list of measured and predicted phases of these elements, in the same method. Most of those were relaxed by a learned potential and then loosely by DFT, which in a few left the potential's cell as it was.", "In our tests the cohesive energies of 22 transition metals missed by 0.4 eV per atom on average, and a compound carries its elements' errors in proportion.", "The states at the Fermi level are averaged over about 0.1 eV.", "A label such as F1 counts that element's sites, in the structure's order.", "The formation energy is relative to fcc Pd (ferromagnetic in r²SCAN, unlike the real metal; the moments lower that metal by about 10 meV per Pd atom), hcp Sc (ferromagnetic in r²SCAN, unlike the real metal; the moments lower that metal by about 40 meV per Sc atom) and F₂ molecules.", "Our list of phases has no other structure of this formula, so none was compared.", "Without a U, r²SCAN can turn an insulating oxide or halide with moments into a metal.", "r²SCAN can give a metal moments that are too large, or that the real one lacks, and can choose the wrong order."], "values": {"formation_energy_eV_per_atom": -2.392, "energy_above_hull_meV_per_atom": 80, "cohesive_energy_eV_per_atom": 4.14, "band_gap_eV": 0.0, "states_at_fermi_level_per_eV_per_atom": 0.1, "unenhanced_sommerfeld_coefficient_mJ_per_K2_per_mol_of_atoms": 0.25, "density_g_per_cm3": 4.61, "volume_Å3_per_atom": 13.42, "magnetic_order": "antiferromagnetic", "kind_of_order_is_decided_in_this_method": true, "net_moment_μB_per_formula_unit": 0.0, "dimensions_of_bonding": 3, "is_polar": false, "nearest_neighbours_Å": {"Pd–F": 1.94, "Sc–F": 2.01}, "neighbours": {"Pd": "6 F (4 at 1.94 to 1.98 and 2 at 2.44 to 2.47 Å) [PdF₄ square]", "Sc": "6 F (2 at 2.01 and 4 at 2.03 Å) [ScF₆ octahedron]", "F1": "1 Pd at 1.98 Å and 1 Sc at 2.01 Å (Pd–F–Sc 144°)", "F2": "3 Pd (1 at 1.94, 1 at 2.44 and 1 at 2.47 Å)", "F3": "1 Pd at 1.98 Å and 1 Sc at 2.03 Å (Pd–F–Sc 136°)"}, "shortest_distances_of_other_pairs_Å": {"Pd–Pd": 3.08, "Pd–Sc": 3.72}, "lowest_mixture_of_other_formulas": [{"formula": "PdF3", "space_group": "R-3", "share_of_atoms": 0.364, "formation_energy_eV_per_atom": -1.483, "structure_is_from": "our own calculations"}, {"formula": "ScF3", "space_group": "Pm-3m", "share_of_atoms": 0.364, "formation_energy_eV_per_atom": -4.256, "structure_is_from": "the Materials Project"}, {"formula": "PdF2", "space_group": "Pa-3", "share_of_atoms": 0.273, "formation_energy_eV_per_atom": -1.412, "structure_is_from": "the Materials Project"}], "energy_above_that_mixture_meV_per_atom": 80}, "structure": {"cell": {"a": 9.032, "b": 6.772, "c": 4.881, "beta": 98.42}, "sites": [["Pd", "4i", 0.3772, 0, 0.7456], ["Sc", "2a", 0, 0, 0], ["F", "4i", 0.1588, 0, 0.7525], ["F", "4i", 0.4082, 0, 0.2576], ["F", "8j", 0.118, 0.2083, 0.2397]], "relaxed_in": "r²SCAN", "before_relaxation": {"source": "a calculated one from the Alexandria database", "space_group": "C2/m", "cell": {"a": 9.245, "b": 6.851, "c": 4.981, "beta": 96.08}, "sites": [["Pd", "4i", 0.3813, 0, 0.7539], ["Sc", "2a", 0, 0, 0], ["F", "4i", 0.1643, 0, 0.7609], ["F", "4i", 0.4074, 0, 0.2651], ["F", "8j", 0.1126, 0.2076, 0.2344]]}}, "notes_on_the_results": {"notes": ["Through its 6 F, Pd shares edges with 2 Pd, and corners with 2 Pd (Pd–F–Pd 167°) and 3 Sc. Through its 6 F, Sc shares corners with 6 Pd.", "The strongest bonds, judged by their lengths, form a three-dimensional network, which would be layers without the Pd–F bonds of 2.44 Å or more.", "The PdF₂ in the mixture lies 2 meV per atom below its usual form, which is in space group P4_2/mnm (COD 2310524).", "Its Fermi level lies about 0.5 eV below a gap of about 0.3 eV, with 2 holes between them for every 22 atoms."]}, "run_times": {"relaxation_and_ground_state": ["The learned potential PET-MAD, first guess at the structure, which DFT may not use (11 atoms): 21 s on 4 vCPUs (AMD EPYC).", "r²SCAN single point, 2 runs (11 atoms): 12 s (64 k-points, spin-polarised) and 12 s (192 k-points, light settings) on 4 vCPUs (AMD EPYC).", "r²SCAN single point, 11 runs (spin-polarised, light settings): from 7 s (11 atoms, 192 k-points) to 39 s (44 atoms, 54 k-points) on 16 vCPUs (AMD EPYC), summing to 2.5 min.", "r²SCAN relaxation, 5 runs (spin-polarised): from 19 s (11 atoms, 648 k-points, 4 steps) to 67 s (22 atoms, 320 k-points, 2 steps) on 16 vCPUs (AMD EPYC), summing to 3.2 min.", "r²SCAN single point, 6 runs (22 atoms, spin-polarised, light settings): from 13 s to 26 s (both of those: 96 k-points) on 16 vCPUs, summing to 2.0 min.", "r²SCAN single point with band energies (22 atoms, 320 k-points, bands at 410 k-points, spin-polarised): 1.7 min on 16 vCPUs (AMD EPYC).", "Together these used 2.6 vCPU-hours."]}}